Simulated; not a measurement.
{"film": "amorphous InGaZnO₄ of low density (4.75 g/cm³)", "defect": "none", "method": "Plane-wave PAW DFT in VASP 6.6.1, with the potentials In_d, Ga_d_GW, Zn, O and H, at 450 eV, in a periodic amorphous cell of about 72 metal atoms, made self-consistent at the one k-point (¼, ¼, ¼). Each run begins with a rough one in PBEsol, which in a charged cell gives a BRMIX warning, as it starts from neutral atoms. Every run is a single point at a structure that r²SCAN relaxed in our DFT code, in a cell that a learned potential had quenched. The O K edge is the absorption of X-rays by one O's 1s electron, in the dipole approximation, as the mean of three polarisations. The cell is made self-consistent, without spin, with a whole 1s electron or half of one taken from that O and from the cell, in the meta-GGA r²SCAN or LAK. With that density held, the empty levels are found at four special k-points. A line's energy is its level, plus the cost in total energy of the whole hole in the same functional, plus one constant for each method, which puts crystalline ZnO's highest peak at 537.6 eV, the median of seven published spectra, which span 1.1 eV. Lines are Gaussians, 1 eV wide at half height, and there are no vibrations or excitations of a second electron. Everything is for 528 to 548 eV. The edge is where the cross-section first reaches 0.25 Mb, the mean energy is weighted by it, and a peak is a maximum that stands out by 3% of the highest. An initial-state shift is the depth of r²SCAN's 1s level with no hole, less the mean in the perfect cell. The O were drawn at random. In, Ga and Zn count as bonded to O within 2.65, 2.35 and 2.5 Å, and to H within 2.45, 2.2 and 2.25, and H to O within 1.3.", "film's_making": "The film is modelled by 8 cubic, periodic and stoichiometric cells of 168 atoms, with no surface and no hydrogen of their own. A learned potential cooled each from a melt, at 10 K/ps from 1,900 to 700 K, in a swollen box that it then released, which left it less dense, with wider voids. r²SCAN relaxed the cells to zero pressure, though a cube keeps a shear stress of about 1 GPa, and aged them: it put a vacancy (neutral, and +2) or a proton at each O, or a hydride beside each metal atom, relaxed, undid that and relaxed again, and kept any form that was over 0.04 eV lower with no O–O or metal–metal bond. A wider search can still find lower ones. A sputtered or ALD film isn't made so, and its structure may differ.", "known_errors": "At three sites in r²SCAN with a whole hole, a 3×3×3 mesh in place of the four k-points changed the cross-section by 1% on average, and moved the edge and peaks by at most 0.1 eV, though a faint peak can come or go. No larger cell was tried, and no second code has repeated a spectrum.", "lab_check": "Six measured peaks of crystalline β-Ga₂O₃, In₂O₃ and Mg(OH)₂ were compared with our nearest ones. On the scale that we had fixed beforehand, from the highest peaks of ZnO and MgO, r²SCAN's with a whole hole were 1.0 eV off on average, or 30% of the peaks' spacing, which misses our bar of 15%. That matched different peaks of MgO, so after seeing the spectra we set the scale here on ZnO alone. On it the miss is 0.5 eV (15%) with a whole hole in either functional, which is no fresh test. Half a hole does as well on the oxides, but gives no separate first peak in the hydroxide. The heights weren't checked, and we found no measured spectrum of a film like these or of a defect.", "series": "O K edges: perfect cells of amorphous InGaZnO₄ of low density (4.75 g/cm³)", "cell": {"name": "cell 4", "atoms": "In24 Ga24 Zn24 O96", "side_Å": 13.71, "film's_density_g/cm³": 4.75}, "atoms": [{"O": "atom 77", "neighbours_(and_how_many_O_each_metal_has)": "Ga at 1.81 Å (4 O), Ga at 1.89 Å (4 O), Zn at 2.04 Å (4 O)", "initial-state_shift_in_r²SCAN_eV": -0.35, "cross-section_in_Mb_at_every_0.5_eV_from_528_eV": {"r²SCAN, whole hole": "0.00 0.00 0.00 0.00 0.00 0.02 0.07 0.16 0.25 0.33 0.48 0.73 1.14 1.36 1.16 0.88 0.82 0.82 0.75 0.64 0.60 0.59 0.62 0.59 0.53 0.51 0.49 0.45 0.43 0.42 0.42 0.42 0.39 0.36 0.32 0.30 0.33 0.38 0.40 0.39 0.38"}, "peaks_in_eV_(and_Mb)": {"r²SCAN, whole hole": "534.5 (1.36)", "r²SCAN, half a hole": "534.7 (1.21), 536.6 (1.11)", "LAK, whole hole": "534.2 (1.20)"}, "edge_eV": {"r²SCAN, whole hole": 532.03, "r²SCAN, half a hole": 532.35, "LAK, whole hole": 532.05}, "mean_energy_eV": {"r²SCAN, whole hole": 538.53, "r²SCAN, half a hole": 538.96, "LAK, whole hole": 538.49}}, {"O": "atom 135", "neighbours_(and_how_many_O_each_metal_has)": "Ga at 1.84 Å (4 O), In at 2.08 Å (5 O), In at 2.13 Å (5 O)", "initial-state_shift_in_r²SCAN_eV": -0.12, "cross-section_in_Mb_at_every_0.5_eV_from_528_eV": {"r²SCAN, whole hole": "0.00 0.00 0.00 0.00 0.01 0.08 0.17 0.29 0.39 0.43 0.56 0.78 0.90 0.82 0.62 0.58 0.64 0.71 0.80 0.82 0.80 0.78 0.78 0.75 0.67 0.60 0.53 0.45 0.39 0.35 0.34 0.34 0.35 0.36 0.37 0.38 0.39 0.37 0.35 0.35 0.36"}, "peaks_in_eV_(and_Mb)": {"r²SCAN, whole hole": "534.1 (0.90), 537.3 (0.83), 546.0 (0.39)", "r²SCAN, half a hole": "534.2 (0.87), 539.0 (0.98), 545.5 (0.47)", "LAK, whole hole": "533.8 (0.83), 537.2 (0.79), 545.9 (0.40)"}, "edge_eV": {"r²SCAN, whole hole": 531.35, "r²SCAN, half a hole": 531.11, "LAK, whole hole": 531.29}, "mean_energy_eV": {"r²SCAN, whole hole": 538.61, "r²SCAN, half a hole": 538.92, "LAK, whole hole": 538.57}}, {"O": "atom 119", "neighbours_(and_how_many_O_each_metal_has)": "Zn at 1.87 Å (3 O), In at 2.09 Å (5 O), In at 2.10 Å (5 O)", "initial-state_shift_in_r²SCAN_eV": 0.09, "cross-section_in_Mb_at_every_0.5_eV_from_528_eV": {"r²SCAN, whole hole": "0.00 0.00 0.00 0.00 0.01 0.05 0.18 0.50 0.86 0.86 0.69 0.65 0.70 0.74 0.68 0.58 0.57 0.58 0.55 0.54 0.56 0.60 0.62 0.62 0.59 0.55 0.59 0.59 0.53 0.49 0.39 0.32 0.29 0.29 0.32 0.35 0.36 0.36 0.37 0.41 0.44"}, "peaks_in_eV_(and_Mb)": {"r²SCAN, whole hole": "532.2 (0.90), 534.5 (0.74), 539.4 (0.63), 541.2 (0.60)", "r²SCAN, half a hole": "532.4 (0.86), 534.1 (0.88), 536.3 (0.67), 539.2 (0.74), 541.3 (0.75)", "LAK, whole hole": "532.1 (0.93), 534.1 (0.75), 539.0 (0.61), 541.2 (0.59)"}, "edge_eV": {"r²SCAN, whole hole": 531.15, "r²SCAN, half a hole": 531.06, "LAK, whole hole": 531.04}, "mean_energy_eV": {"r²SCAN, whole hole": 538.41, "r²SCAN, half a hole": 538.56, "LAK, whole hole": 538.31}}, {"O": "atom 139", "neighbours_(and_how_many_O_each_metal_has)": "Ga at 1.85 Å (4 O), Zn at 1.96 Å (4 O), In at 2.04 Å (5 O)", "initial-state_shift_in_r²SCAN_eV": -0.46, "cross-section_in_Mb_at_every_0.5_eV_from_528_eV": {"r²SCAN, whole hole": "0.00 0.00 0.00 0.00 0.01 0.04 0.13 0.26 0.39 0.54 0.65 0.71 0.81 0.93 1.03 1.01 0.88 0.73 0.65 0.65 0.61 0.57 0.60 0.61 0.56 0.51 0.50 0.51 0.49 0.46 0.45 0.43 0.41 0.37 0.30 0.27 0.27 0.29 0.32 0.33 0.33"}, "peaks_in_eV_(and_Mb)": {"r²SCAN, whole hole": "535.2 (1.04), 539.3 (0.61)", "r²SCAN, half a hole": "536.1 (1.07), 541.4 (0.72)", "LAK, whole hole": "534.9 (1.06)"}, "edge_eV": {"r²SCAN, whole hole": 531.48, "r²SCAN, half a hole": 531.51, "LAK, whole hole": 531.47}, "mean_energy_eV": {"r²SCAN, whole hole": 538.38, "r²SCAN, half a hole": 538.74, "LAK, whole hole": 538.34}}, {"O": "atom 79", "neighbours_(and_how_many_O_each_metal_has)": "Ga at 1.82 Å (4 O), Zn at 1.95 Å (4 O), In at 2.08 Å (5 O)", "initial-state_shift_in_r²SCAN_eV": 0.11, "cross-section_in_Mb_at_every_0.5_eV_from_528_eV": {"r²SCAN, whole hole": "0.00 0.00 0.00 0.00 0.00 0.01 0.05 0.13 0.29 0.41 0.60 0.93 1.04 0.96 0.85 0.81 0.83 0.80 0.73 0.62 0.55 0.55 0.64 0.73 0.66 0.53 0.51 0.55 0.50 0.46 0.43 0.36 0.32 0.32 0.35 0.38 0.39 0.39 0.40 0.41 0.40"}, "peaks_in_eV_(and_Mb)": {"r²SCAN, whole hole": "533.9 (1.04), 539.5 (0.73), 541.5 (0.55)", "r²SCAN, half a hole": "534.1 (1.02), 535.8 (0.90), 539.3 (0.88), 541.1 (0.73)", "LAK, whole hole": "533.9 (0.98), 535.9 (0.82), 539.3 (0.69), 541.3 (0.55)"}, "edge_eV": {"r²SCAN, whole hole": 531.89, "r²SCAN, half a hole": 531.96, "LAK, whole hole": 531.75}, "mean_energy_eV": {"r²SCAN, whole hole": 538.71, "r²SCAN, half a hole": 539.05, "LAK, whole hole": 538.64}}, {"O": "atom 86", "neighbours_(and_how_many_O_each_metal_has)": "Ga at 1.82 Å (4 O), In at 2.19 Å (5 O), In at 2.22 Å (5 O)", "initial-state_shift_in_r²SCAN_eV": -0.42, "cross-section_in_Mb_at_every_0.5_eV_from_528_eV": {"r²SCAN, whole hole": "0.00 0.00 0.00 0.00 0.01 0.03 0.08 0.19 0.47 0.89 1.00 0.91 0.87 0.82 0.79 0.82 0.81 0.70 0.64 0.67 0.64 0.56 0.52 0.54 0.51 0.43 0.38 0.37 0.38 0.40 0.42 0.39 0.34 0.31 0.33 0.36 0.39 0.38 0.37 0.37 0.38"}, "peaks_in_eV_(and_Mb)": {"r²SCAN, whole hole": "532.9 (1.01), 535.7 (0.84), 543.0 (0.42)", "r²SCAN, half a hole": "533.6 (0.93), 535.6 (1.06), 542.7 (0.51)", "LAK, whole hole": "532.7 (0.91), 535.6 (0.81), 542.7 (0.41), 546.0 (0.39)"}, "edge_eV": {"r²SCAN, whole hole": 531.64, "r²SCAN, half a hole": 531.61, "LAK, whole hole": 531.54}, "mean_energy_eV": {"r²SCAN, whole hole": 538.26, "r²SCAN, half a hole": 538.51, "LAK, whole hole": 538.23}}, {"O": "atom 155", "neighbours_(and_how_many_O_each_metal_has)": "Ga at 1.85 Å (4 O), Zn at 1.94 Å (4 O), In at 2.17 Å (5 O), In at 2.31 Å (5 O)", "initial-state_shift_in_r²SCAN_eV": 0.39, "cross-section_in_Mb_at_every_0.5_eV_from_528_eV": {"r²SCAN, whole hole": "0.00 0.00 0.00 0.00 0.00 0.00 0.01 0.04 0.10 0.23 0.40 0.67 0.96 1.02 0.86 0.81 0.90 1.02 1.17 1.21 1.05 0.82 0.66 0.60 0.58 0.50 0.42 0.42 0.41 0.37 0.36 0.34 0.32 0.31 0.29 0.30 0.32 0.32 0.31 0.30 0.30"}, "peaks_in_eV_(and_Mb)": {"r²SCAN, whole hole": "534.3 (1.04), 537.3 (1.22)", "r²SCAN, half a hole": "534.4 (0.94), 537.5 (1.48)", "LAK, whole hole": "534.2 (0.97), 537.2 (1.16)"}, "edge_eV": {"r²SCAN, whole hole": 532.58, "r²SCAN, half a hole": 532.64, "LAK, whole hole": 532.51}, "mean_energy_eV": {"r²SCAN, whole hole": 538.57, "r²SCAN, half a hole": 539.0, "LAK, whole hole": 538.54}}, {"O": "atom 151", "neighbours_(and_how_many_O_each_metal_has)": "Ga at 1.81 Å (4 O), Ga at 1.86 Å (4 O), In at 2.08 Å (5 O)", "initial-state_shift_in_r²SCAN_eV": 0.33, "cross-section_in_Mb_at_every_0.5_eV_from_528_eV": {"r²SCAN, whole hole": "0.00 0.00 0.00 0.00 0.00 0.00 0.01 0.05 0.11 0.21 0.40 0.65 0.83 0.99 1.07 1.12 1.14 0.96 0.81 0.69 0.62 0.72 0.87 0.84 0.67 0.53 0.44 0.39 0.34 0.30 0.31 0.32 0.34 0.37 0.38 0.36 0.35 0.34 0.35 0.35 0.35"}, "peaks_in_eV_(and_Mb)": {"r²SCAN, whole hole": "535.8 (1.15), 539.1 (0.89), 544.8 (0.38)", "r²SCAN, half a hole": "536.2 (1.18), 539.3 (1.13), 544.4 (0.44)", "LAK, whole hole": "535.2 (1.19), 538.9 (0.82), 544.5 (0.37)"}, "edge_eV": {"r²SCAN, whole hole": 532.64, "r²SCAN, half a hole": 532.65, "LAK, whole hole": 532.59}, "mean_energy_eV": {"r²SCAN, whole hole": 538.7, "r²SCAN, half a hole": 539.13, "LAK, whole hole": 538.65}}], "mean_spectrum_of_those_atoms": {"cross-section_in_Mb_at_every_0.5_eV_from_528_eV": {"r²SCAN, whole hole": "0.00 0.00 0.00 0.00 0.01 0.03 0.09 0.20 0.36 0.49 0.60 0.75 0.91 0.96 0.88 0.83 0.82 0.79 0.76 0.73 0.68 0.65 0.66 0.66 0.60 0.52 0.48 0.47 0.43 0.41 0.39 0.37 0.35 0.34 0.33 0.34 0.35 0.35 0.36 0.36 0.37", "r²SCAN, half a hole": "0.00 0.00 0.00 0.00 0.02 0.05 0.11 0.21 0.33 0.43 0.52 0.67 0.84 0.91 0.88 0.88 0.91 0.94 0.95 0.91 0.85 0.84 0.86 0.84 0.76 0.69 0.67 0.63 0.56 0.52 0.48 0.44 0.42 0.41 0.40 0.41 0.41 0.41 0.41 0.41 0.41", "LAK, whole hole": "0.00 0.00 0.00 0.00 0.01 0.04 0.10 0.23 0.38 0.50 0.62 0.77 0.90 0.91 0.84 0.82 0.79 0.75 0.72 0.68 0.64 0.63 0.64 0.60 0.55 0.50 0.48 0.46 0.43 0.39 0.37 0.35 0.34 0.33 0.33 0.34 0.35 0.35 0.35 0.35 0.36"}, "peaks_in_eV_(and_Mb)": {"r²SCAN, whole hole": "534.4 (0.96)", "r²SCAN, half a hole": "534.5 (0.91), 536.8 (0.95)", "LAK, whole hole": "534.3 (0.92)"}, "edge_eV": {"r²SCAN, whole hole": 531.66, "r²SCAN, half a hole": 531.65, "LAK, whole hole": 531.57}, "mean_energy_eV": {"r²SCAN, whole hole": 538.52, "r²SCAN, half a hole": 538.86, "LAK, whole hole": 538.47}}, "run_times": ["r²SCAN ground state, with core levels and field gradients, in VASP (168 atoms): 566 s on 16 vCPUs (Intel Xeon).", "r²SCAN single point with a core hole, and its absorption at that density, in VASP, 8 runs (168 atoms): 1,839 to 2,896 s each on 16 vCPUs (AMD EPYC, Intel Xeon).", "r²SCAN single point with half a core hole, and its absorption at that density, in VASP, 8 runs (168 atoms): 1,835 to 6,942 s each on 16 vCPUs (AMD EPYC, Intel Xeon).", "LAK single point with a core hole, and its absorption at that density, in VASP, 8 runs (168 atoms): 2,691 to 3,782 s each on 16 vCPUs (AMD EPYC, Intel Xeon).", "LAK ground state, with core levels and field gradients, in VASP (168 atoms): 1,324 s on 16 vCPUs (AMD EPYC)."]}